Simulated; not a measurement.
{"formula": "NbSb3O8", "space_group": "Pc", "property": "refractive index and optical absorption", "method": {"name": "r²SCAN by independent particles, moved to HSE06's gap, without excitons, local fields, phonons or spin–orbit coupling", "program": "dft", "known_error": "In our tests on 54 crystals with direct gaps over 1.2 eV, it missed the refractive index measured below the gap by 3% on average, while Abbe numbers were about a quarter too high, and absorption near the edge was often only half the measured."}, "notes": ["If p, d or f levels of Sb form a band edge, spin–orbit coupling mixes them, which can brighten a weak or forbidden transition, though not one that parity forbids, and can shrink the spread between polarisations.", "The onsets share the error of HSE06's gap. In our tests on 25 oxides of early transition metals to which it gave 2 to 4 eV, HSE06 missed the measured gap, mostly an edge of absorption, by 0.4 eV on average, and was usually too wide.", "Coordinates of k are in the reciprocal axes of the conventional cell.", "The remaining notes are on the crystal's structure and ground state.", "The gap in r²SCAN is typically 20 to 30% too narrow, by our tests."], "caution": "The crystal's structure or ground state is in some doubt; see the notes after the results.", "structure": {"cell": {"a": 4.893, "b": 5.511, "c": 12.837, "beta": 112.31}, "sites": [["Nb", "2a", 0, 0.1232, 0], ["Sb", "2a", 0.2885, 0.2167, 0.7496], ["Sb", "2a", 0.5149, 0.3792, 0.5067], ["Sb", "2a", 0.7061, 0.2745, 0.2558], ["O", "2a", 0.1741, 0.3951, 0.9601], ["O", "2a", 0.2442, 0.1072, 0.4571], ["O", "2a", 0.3276, 0.0998, 0.1641], ["O", "2a", 0.4995, 0.3991, 0.6649], ["O", "2a", 0.5128, 0.4291, 0.3523], ["O", "2a", 0.6865, 0.0697, 0.8525], ["O", "2a", 0.7651, 0.3306, 0.0603], ["O", "2a", 0.8597, 0.1683, 0.5649]], "relaxed_in": "r²SCAN", "starting_structure": "a calculated one from the Materials Project"}, "values": {"refractive_index_at_long_wavelengths": 2.23, "electronic_permittivity": 4.99, "refractive_index_at_589_nm": 2.32, "refractive_index_at_589_nm_by_polarisation": {"at 4° from a": 2.25, "nearly perpendicular to the ab plane": 2.34, "along b": 2.38}, "birefringence_at_long_wavelengths": 0.108, "birefringence_at_589_nm": 0.125, "abbe_number": 18, "onset_of_direct_absorption_at_1_per_μm_eV": 3.59, "onset_above_band_gap_eV": 0.45, "onset_of_direct_absorption_at_10_per_μm_eV": 3.89, "direct_absorption_at_589_nm_per_μm": 0, "efficiency_of_an_ideal_solar_cell_0.5_μm_thick_by_direct_absorption_percent": 0.9}, "ground_state": {"method": "r²SCAN", "program": "dft", "energy_above_hull_meV_per_atom": 3, "magnetic_order": "none"}, "notes_on_the_results": {"notes": ["Every transition is moved up by 0.75 eV, which makes the least direct gap 3.48 eV, as in HSE06. The band gap in HSE06 is 3.14 eV, and without phonons nothing is absorbed between the two.", "The transition across r²SCAN's least direct gap, at the zone-boundary point k = (0.5, 0.5, 0), is weak: its Kane energy 2|p|²/m is 0.50 eV, as a mean over polarisations. The first transition at that point whose mean Kane energy is 1 eV or more lies 1.40 eV higher.", "Some polarisation reaches 1 per μm at 3.50 eV, and at 3.66 eV all of them do, a spread of 0.16 eV. The first polarisation lies nearly perpendicular to the bc plane and the last at 4° from c, 82° apart.", "Up to 10 eV, the mean ε₂, smoothed, has a peak of 6.3 at 6.6 eV.", "Sunlight (AM1.5G) offers 1.2 mA/cm² above the band gap of 3.14 eV, of which a film 500 nm thick on a mirror, with no reflection at its front, absorbs 0.4 by direct transitions. With only the radiative loss of a perfect absorber with that gap, a film's efficiency would be 0.9%. With so indirect a gap a real film also absorbs with a phonon's help, as silicon does, and could be far more efficient.", "The remaining notes are on the crystal's structure and ground state.", "Learned potentials relaxed some other structures of this formula and put them higher, and DFT didn't calculate them, so one may still be lower."]}, "run_times": {"this_property": ["HSE06 single point with band energies (24 atoms, 36 k-points, bands at 5 k-points): 69 s on 16 vCPUs (AMD EPYC).", "r²SCAN single point with independent-particle optics, 2 runs (24 atoms, 60 k-points): 60 s (1 k-point for the optics, 48 empty bands) and 29 min (80 empty bands) on 4 vCPUs (AMD EPYC).", "Together these used 2.3 vCPU-hours."]}}